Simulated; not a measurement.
{"material": "amorphous SiO₂/largely crystalline HfO₂ with an oxide layer of 75% Mo and 25% Ta", "family": "dipole layers between amorphous silica and largely crystalline hafnia", "design": {"dopant": "Ta", "codopant": "Mo", "share": 75}, "added_cations_1e14_per_cm2": {"Mo": 5.44, "Ta": 1.81}, "method": "Learned potentials made this structure. NEP89 quenched the two films, and PET-MAD relaxed them, and then, with every mass set to 25 u, melted the middle of the stack at 5000 K, held it at 3200 K for 4.5 ps, cooled it to 1400 K in 9 ps and then to 100 K, and relaxed it. r²SCAN at 500 eV (PAW, Γ point, dipole correction) then relaxed it for up to 12 steps, towards 0.12 eV/Å. Atoms tagged 0 stayed where the potentials put them, and those tagged 2 moved as one body. The undoped stacks' and crystalline oxides' values were calculated beforehand in the DFT code, with the same PAW files. A threshold shift is the vacuum step of a blank, which is the same stack with a layer of HfO₂, less this stack's.", "check_against_measurements": "This method missed its check: for six elements, differences between mean shifts were 0.32 V off, where 0.25 was allowed and predicting no change gives 0.44. That supports a large change's direction, and not its size. The other quantities are unchecked. No measured shift was compared for Mo.", "limits": "There is no silicon channel, gate metal or fixed charge, and the layer was put at the interface by hand. The potentials have no explicit long-range electrostatics. PET-MAD's energies favour large dipoles more than r²SCAN's do, so it probably exaggerates differences between layers. The slab's free faces can set its gap. The melt's height is fixed by an assumed volume for each oxide, which the added thickness mostly repeats.", "note": "This is one small glass. Its step scatters from glass to glass by 0.6 to 1.2 V, depending on the layer, so only the mean of many is a prediction. A state's shares are as the DFT code divides it among the atoms, and another division would give other shares.", "zero_of_the_shifts": "The blank only adds HfO₂ to HfO₂, which should shift nothing, yet its vacuum step lies 0.26 ± 0.05 V from that of the stack with no layer, for an unknown cause. So the zero of these shifts is unsure by about that much, and those from the blank were mostly more negative than the measured ones.", "threshold_shift_of_all_cells_V": {"mean": -0.42, "standard_error": 0.08, "cells": 127, "mean_from_the_stack_with_no_layer": -0.156}, "r2SCAN": {"vacuum_step_hafnia_less_silica_eV": -0.694, "slab_gap_eV": 1.816, "highest_filled_state_shares": {"O": 0.94, "Si": 0.0, "Hf": 0.06, "Mo": 0.0, "Ta": 0.0}, "lowest_empty_state_shares": {"O": 0.38, "Si": 0.03, "Hf": 0.0, "Mo": 0.59, "Ta": 0.0}, "threshold_shift_V": -0.946, "largest_force_left_eV_per_angstrom": 0.415, "dopants": {"Mo": {"effective_coordination_number": 4.3, "oxygen_bond_angstrom": 1.809, "share_of_its_oxygens_on_Si": 0.25, "share_of_its_oxygens_on_Hf": 0.57}, "Ta": {"effective_coordination_number": 5.32, "oxygen_bond_angstrom": 1.938, "share_of_its_oxygens_on_Si": 0.09, "share_of_its_oxygens_on_Hf": 0.73}}, "Si_O_Si_bridges": 43, "oxygens_on_one_Si": 10, "O_O_bonds": 0}, "HSE06_on_that_structure": {"vacuum_step_hafnia_less_silica_eV": -0.748, "slab_gap_eV": 2.784}, "structure_from_the_learned_potentials": {"cell_angstrom": [10.5, 10.5, 30.0], "elements": "O O Si O Si O Si O O O O Si O Si O O Si O O O O O O Si O O O O Si O O O Si Si Si O O Si O O Si O Si O O Si Si O O Si O Si Si O Si Si O O O O O O O O O O O Si O O Si Si O O Hf Hf O O O Hf Hf O O O O Hf Hf O Hf O Hf Hf O O O O O O O Hf Hf O O O O O O O O O Hf Hf O O O Hf Hf O O Hf O Hf O O O O Hf O Hf Hf O Hf Hf O O O O O Hf O Hf O O O O O Mo O O O Mo Mo O O Mo O Mo O O Mo O O O O O Ta O O Ta O O O O O O", "tags": "0000110011101101010100000011000010000101101100111010111101000110010010101112212211121221222121112122111121111221121212222122211122211222121212211111111111111111111111111111111", "positions_angstrom": [[2.664, 7.051, 7.243], [5.564, 3.476, 7.714], [6.219, 0.589, 6.744], [2.446, 10.055, 8.654], [1.967, 7.476, 12.798], [6.567, 9.609, 9.606], [6.163, 3.412, 6.214], [1.375, 8.033, 5.21], [4.54, 10.496, 13.953], [7.122, 6.925, 9.916], [8.358, 8.856, 11.265], [8.824, 4.387, 7.032], [3.215, 6.977, 11.876], [5.242, 2.486, 11.13], [7.292, 1.156, 7.856], [0.937, 5.344, 10.476], [5.41, 6.345, 5.72], [4.156, 7.268, 9.499], [6.736, 7.254, 5.411], [0.112, 9.804, 9.991], [0.376, 8.959, 7.462], [8.032, 5.595, 7.712], [9.531, 3.603, 8.272], [0.558, 3.048, 8.294], [3.46, 4.846, 8.293], [6.916, 9.828, 6.01], [0.479, 3.03, 16.673], [6.047, 1.559, 10.117], [0.179, 8.973, 5.863], [4.008, 6.889, 5.026], [3.392, 2.081, 8.315], [5.607, 4.732, 5.397], [0.428, 3.936, 11.085], [7.649, 8.38, 6.202], [3.836, 6.4, 8.17], [9.908, 4.815, 5.891], [5.872, 1.86, 5.747], [9.356, 10.115, 10.957], [5.21, 6.528, 7.319], [1.536, 7.76, 9.517], [0.287, 0.466, 13.609], [7.77, 8.082, 7.812], [4.169, 7.91, 10.972], [9.628, 6.905, 9.484], [9.162, 8.438, 5.564], [3.307, 0.58, 7.692], [8.196, 6.829, 8.727], [8.842, 3.772, 13.847], [9.233, 3.975, 11.144], [0.934, 4.253, 5.786], [0.889, 3.711, 12.598], [4.21, 3.451, 8.578], [7.125, 0.628, 9.403], [4.155, 1.568, 11.908], [1.111, 9.185, 8.872], [6.941, 8.378, 10.621], [0.987, 2.714, 5.164], [4.512, 3.564, 10.184], [1.383, 4.032, 7.315], [1.86, 5.415, 5.153], [4.829, 0.07, 7.44], [0.9, 2.908, 9.887], [8.529, 0.774, 10.18], [2.594, 0.757, 6.237], [7.766, 3.491, 6.232], [6.338, 3.195, 12.13], [0.278, 0.039, 5.357], [2.464, 6.873, 5.623], [5.67, 8.082, 11.577], [0.528, 1.597, 7.546], [0.49, 6.877, 10.371], [1.073, 1.298, 6.016], [9.887, 5.066, 19.199], [1.729, 0.809, 12.811], [6.047, 6.889, 19.737], [2.398, 8.64, 24.553], [0.928, 8.643, 23.159], [4.806, 6.907, 21.353], [8.899, 8.651, 22.952], [2.4, 1.638, 24.552], [3.214, 8.761, 20.763], [2.453, 0.113, 20.789], [1.58, 8.734, 19.463], [1.253, 10.391, 24.974], [7.611, 10.38, 21.044], [2.399, 5.136, 24.55], [10.316, 3.389, 23.437], [0.316, 9.691, 14.646], [7.653, 5.142, 24.537], [3.697, 6.889, 24.923], [5.062, 6.891, 23.447], [0.896, 0.258, 19.678], [3.696, 10.389, 24.928], [4.358, 8.174, 19.076], [7.107, 5.165, 19.434], [1.403, 2.363, 18.899], [8.899, 1.641, 22.955], [3.597, 2.05, 16.945], [0.931, 5.139, 23.154], [5.06, 10.39, 23.45], [8.69, 5.113, 20.88], [2.49, 8.945, 13.294], [9.878, 3.35, 21.273], [10.15, 6.812, 21.26], [3.645, 8.644, 22.967], [3.117, 9.347, 17.002], [6.667, 1.698, 19.625], [2.339, 6.753, 20.779], [9.632, 8.132, 19.113], [6.175, 8.642, 23.154], [5.063, 3.39, 23.447], [4.415, 0.425, 16.203], [6.568, 4.3, 15.191], [6.177, 1.639, 23.16], [5.222, 0.092, 18.062], [10.318, 6.891, 23.436], [8.694, 8.612, 20.789], [8.95, 6.894, 24.905], [6.506, 10.388, 24.972], [7.652, 8.642, 24.539], [8.903, 5.142, 22.952], [10.033, 3.172, 18.424], [1.252, 3.391, 24.974], [8.948, 10.393, 24.915], [3.649, 1.637, 22.966], [10.155, 10.304, 21.216], [0.396, 3.628, 14.59], [6.143, 1.556, 15.771], [7.654, 1.639, 24.543], [10.314, 10.393, 23.44], [3.697, 3.386, 24.923], [0.606, 6.887, 19.421], [5.926, 3.594, 19.771], [6.177, 5.142, 23.153], [6.508, 3.394, 24.968], [1.255, 6.888, 24.968], [1.67, 5.497, 17.847], [8.947, 3.392, 24.908], [8.464, 1.752, 20.972], [3.649, 5.136, 22.966], [2.328, 3.398, 17.394], [0.931, 1.642, 23.158], [6.508, 6.892, 24.966], [4.914, 10.046, 21.111], [4.406, 5.214, 19.428], [0.588, 7.483, 11.897], [7.92, 4.174, 12.432], [10.372, 5.397, 15.498], [7.562, 5.801, 12.527], [1.012, 7.912, 16.524], [3.369, 0.005, 12.673], [1.414, 9.712, 16.214], [5.538, 3.586, 17.715], [7.397, 3.478, 21.193], [4.612, 7.874, 17.122], [9.789, 0.167, 12.39], [6.687, 3.144, 16.424], [10.385, 1.733, 14.451], [5.933, 6.811, 17.609], [3.399, 5.181, 20.969], [2.426, 0.444, 15.347], [4.69, 3.644, 21.33], [3.657, 9.5, 11.117], [6.993, 8.697, 19.366], [2.236, 4.285, 15.468], [1.516, 6.106, 15.945], [3.547, 6.778, 16.267], [1.815, 6.605, 14.102], [6.073, 10.35, 19.698], [5.404, 8.927, 15.966], [2.084, 4.206, 20.619], [8.305, 3.14, 17.239], [9.491, 1.459, 19.274], [7.582, 6.93, 21.116], [0.609, 0.041, 17.506]]}, "structure_after_r2SCAN": {"cell_angstrom": [10.5, 10.5, 30.0], "elements": "O O Si O Si O Si O O O O Si O Si O O Si O O O O O O Si O O O O Si O O O Si Si Si O O Si O O Si O Si O O Si Si O O Si O Si Si O Si Si O O O O O O O O O O O Si O O Si Si O O Hf Hf O O O Hf Hf O O O O Hf Hf O Hf O Hf Hf O O O O O O O Hf Hf O O O O O O O O O Hf Hf O O O Hf Hf O O Hf O Hf O O O O Hf O Hf Hf O Hf Hf O O O O O Hf O Hf O O O O O Mo O O O Mo Mo O O Mo O Mo O O Mo O O O O O Ta O O Ta O O O O O O", "tags": "0000110011101101010100000011000010000101101100111010111101000110010010101112212211121221222121112122111121111221121212222122211122211222121212211111111111111111111111111111111", "positions_angstrom": [[2.664, 7.051, 7.243], [5.564, 3.476, 7.714], [6.219, 0.589, 6.744], [2.446, 10.055, 8.654], [1.968, 7.442, 12.818], [6.529, 9.579, 9.584], [6.163, 3.412, 6.214], [1.375, 8.033, 5.21], [4.247, 10.671, 14.002], [7.087, 6.898, 9.896], [8.34, 8.816, 11.205], [8.824, 4.387, 7.032], [3.207, 6.957, 11.88], [5.211, 2.454, 11.088], [7.292, 1.156, 7.856], [0.848, 5.31, 10.534], [5.41, 6.345, 5.72], [4.147, 7.262, 9.498], [6.736, 7.254, 5.411], [0.117, 9.79, 9.99], [0.376, 8.959, 7.462], [8.032, 5.595, 7.712], [9.531, 3.603, 8.272], [0.558, 3.048, 8.294], [3.46, 4.846, 8.293], [6.916, 9.828, 6.01], [0.341, 2.94, 16.669], [5.982, 1.514, 10.058], [0.179, 8.973, 5.863], [4.008, 6.889, 5.026], [3.392, 2.081, 8.315], [5.607, 4.732, 5.397], [0.354, 3.878, 11.118], [7.649, 8.38, 6.202], [3.836, 6.4, 8.17], [9.908, 4.815, 5.891], [5.872, 1.86, 5.747], [9.321, 10.085, 10.905], [5.21, 6.528, 7.319], [1.51, 7.727, 9.518], [0.17, 0.41, 13.565], [7.77, 8.082, 7.812], [4.146, 7.9, 10.974], [9.607, 6.907, 9.495], [9.162, 8.438, 5.564], [3.307, 0.58, 7.692], [8.185, 6.824, 8.728], [8.896, 3.684, 13.854], [9.166, 3.906, 11.216], [0.934, 4.253, 5.786], [0.868, 3.598, 12.607], [4.21, 3.451, 8.578], [7.091, 0.597, 9.383], [4.076, 1.538, 11.804], [1.117, 9.165, 8.874], [6.906, 8.352, 10.598], [0.987, 2.714, 5.164], [4.508, 3.576, 10.177], [1.383, 4.032, 7.315], [1.86, 5.415, 5.153], [4.829, 0.07, 7.44], [0.866, 2.897, 9.89], [8.501, 0.74, 10.131], [2.594, 0.757, 6.237], [7.766, 3.491, 6.232], [6.334, 3.092, 12.075], [0.278, 0.039, 5.357], [2.464, 6.873, 5.623], [5.651, 8.074, 11.574], [0.528, 1.597, 7.546], [0.461, 6.855, 10.396], [1.073, 1.298, 6.016], [9.417, 4.732, 19.079], [1.614, 0.795, 12.808], [5.685, 6.63, 19.62], [1.934, 8.266, 24.394], [0.463, 8.269, 23.0], [4.372, 6.363, 21.132], [8.434, 8.277, 22.793], [1.936, 1.264, 24.393], [2.764, 8.447, 20.639], [2.057, -0.189, 20.663], [1.15, 8.432, 19.368], [0.788, 10.017, 24.814], [7.169, 10.083, 20.931], [1.935, 4.762, 24.391], [9.851, 3.015, 23.278], [0.231, 9.581, 14.51], [7.188, 4.767, 24.378], [3.233, 6.514, 24.763], [4.598, 6.516, 23.288], [0.492, -0.029, 19.577], [3.231, 10.015, 24.769], [4.051, 7.975, 19.074], [6.532, 4.858, 19.293], [1.07, 2.11, 18.868], [8.434, 1.266, 22.796], [3.564, 1.913, 17.411], [0.466, 4.764, 22.995], [4.595, 10.016, 23.29], [8.186, 4.761, 20.723], [2.46, 8.934, 13.281], [9.394, 3.003, 21.142], [9.709, 6.477, 21.124], [3.18, 8.27, 22.808], [2.78, 9.279, 17.027], [6.128, 1.318, 19.37], [1.946, 6.397, 20.592], [9.226, 7.796, 18.959], [5.71, 8.267, 22.994], [4.599, 3.015, 23.287], [4.082, 0.372, 16.233], [6.496, 3.957, 14.647], [5.712, 1.264, 23.001], [5.022, -0.536, 17.829], [9.853, 6.516, 23.276], [8.33, 8.284, 20.644], [8.485, 6.519, 24.746], [6.042, 10.014, 24.812], [7.187, 8.267, 24.379], [8.438, 4.768, 22.793], [9.724, 2.873, 18.3], [0.788, 3.016, 24.814], [8.483, 10.019, 24.756], [3.184, 1.263, 22.807], [9.73, 9.947, 21.063], [0.38, 3.473, 14.615], [5.825, 1.408, 15.767], [7.189, 1.265, 24.384], [9.85, 10.019, 23.281], [3.232, 3.012, 24.763], [0.193, 6.55, 19.296], [5.392, 3.218, 19.437], [5.712, 4.767, 22.993], [6.043, 3.02, 24.809], [0.79, 6.513, 24.809], [1.248, 5.408, 17.834], [8.482, 3.018, 24.749], [8.008, 1.449, 20.802], [3.184, 4.762, 22.807], [2.181, 3.297, 17.57], [0.466, 1.267, 22.998], [6.044, 6.518, 24.807], [4.486, 9.726, 21.042], [3.585, 4.446, 19.063], [0.589, 7.474, 11.913], [7.858, 4.111, 12.536], [10.319, 5.286, 15.306], [7.547, 5.752, 12.581], [0.777, 7.814, 16.396], [3.249, 0.029, 12.605], [1.124, 9.62, 16.184], [5.452, 3.693, 17.305], [6.903, 3.116, 20.882], [4.412, 7.926, 17.036], [9.688, 0.164, 12.336], [6.54, 3.019, 16.099], [10.229, 1.612, 14.464], [5.73, 6.845, 17.488], [2.911, 4.768, 20.81], [2.126, 0.544, 15.53], [4.274, 3.327, 21.123], [3.607, 9.464, 11.085], [6.689, 8.392, 19.315], [2.198, 4.16, 15.618], [1.401, 6.006, 15.923], [3.286, 6.718, 16.432], [1.858, 6.537, 14.105], [5.663, 9.971, 19.634], [4.926, 8.823, 15.639], [1.499, 3.864, 20.736], [8.13, 2.892, 16.922], [9.073, 1.175, 19.128], [7.166, 6.596, 20.99], [0.157, -0.171, 17.437]]}, "run_times": ["melt and quench of 2 cells with the learned potential PET-MAD, 64 runs (175 atoms): 2,414 to 6,155 s each on 4 vCPUs (AMD EPYC, Intel Xeon).", "r²SCAN relaxation, 128 runs (175 atoms): 132 to 1,248 s each on 16 vCPUs (AMD EPYC, Intel Xeon).", "HSE06 single point, 4 runs (175 atoms): 655 to 1,782 s each on 16 vCPUs (AMD EPYC, Intel Xeon)."]}